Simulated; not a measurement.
{"formula": "Sn5Se4", "space_group": "P2_1/c", "property": "refractive index and optical absorption", "method": {"name": "r²SCAN+rVV10 by independent particles, moved to HSE06's gap, without excitons, local fields, phonons or spin–orbit coupling", "program": "dft", "known_error": "In our tests on 54 crystals with direct gaps over 1.2 eV, it missed the refractive index measured below the gap by 3% on average, while Abbe numbers were about a quarter too high, and absorption near the edge was often only half the measured."}, "notes": ["Coordinates of k are in the reciprocal axes of the conventional cell."], "caution": "The crystal's structure or ground state is in some doubt; see the notes after the results.", "structure": {"cell": {"a": 7.654, "b": 5.778, "c": 12.435, "beta": 109.32}, "sites": [["Sn", "2a", 0, 0, 0], ["Sn", "4e", 0.1825, 0.173, 0.7028], ["Sn", "4e", 0.3553, 0.7354, 1.0292], ["Se", "4e", 0.0967, 0.1333, 0.372], ["Se", "4e", 0.4298, 0.6148, 0.343]], "relaxed_in": "r²SCAN+rVV10", "starting_structure": "a calculated one from the Open Quantum Materials Database"}, "values": {"refractive_index_at_long_wavelengths": 4.48, "electronic_permittivity": 20.1, "refractive_index_at_589_nm": 3.71, "refractive_index_at_589_nm_by_polarisation": {"nearly perpendicular to the bc plane": 3.76, "along b": 3.78, "at 8° from c": 3.62}, "birefringence_at_long_wavelengths": 0.142, "birefringence_at_589_nm": 0.162, "abbe_number": null, "onset_of_direct_absorption_at_1_per_μm_eV": 0.8, "onset_above_band_gap_eV": 0.45, "onset_of_direct_absorption_at_10_per_μm_eV": 0.97, "direct_absorption_at_589_nm_per_μm": 38, "efficiency_of_an_ideal_solar_cell_0.5_μm_thick_by_direct_absorption_percent": 5.7}, "ground_state": {"method": "r²SCAN+rVV10", "program": "dft", "energy_above_hull_meV_per_atom": 97, "magnetic_order": "none"}, "notes_on_the_results": {"notes": ["Every transition is moved up by 0.17 eV, which makes the least direct gap 0.77 eV, as in HSE06. The band gap in HSE06 is 0.35 eV, and without phonons nothing is absorbed between the two.", "The transition across r²SCAN+rVV10's least direct gap, at a point near k = (0.25, 0.33, −0.07), is weak: its Kane energy 2|p|²/m is 0.47 eV, as a mean over polarisations. The first transition at that point whose mean Kane energy is 1 eV or more lies 0.36 eV higher.", "The polarisations' onsets lie close together: their spread, from where one reaches 1 per μm to where all do, is 0.07 eV.", "Up to 8 eV, the mean ε₂, smoothed, has peaks of 21 at 1.5 eV and 15 at 3.9 eV.", "Light of 589 nm lies above the direct gap, so the index there is the real part of a complex one, which we haven't tested and which can change fast with the wavelength. The mean index doesn't rise from 656 nm to 486, where it is 3.51 and 3.42, so it has no Abbe number.", "Sunlight (AM1.5G) offers 67.7 mA/cm² above the band gap of 0.35 eV, of which a film 500 nm thick on a mirror, with no reflection at its front, absorbs 54.9 by direct transitions. With only the radiative loss of a perfect absorber with that gap, a film's efficiency would be 5.7%.", "The onsets share the error of HSE06's gap. In our tests on 27 semiconductors to which it gave under 1 eV, HSE06 missed the measured gap by 0.2 eV on average.", "The remaining notes are on the crystal's structure and ground state.", "The crystal's relaxation moved far from the starting structure.", "In r²SCAN+rVV10, a gap as narrow as this crystal's is often half the real one, or less."]}, "run_times": {"this_property": ["HSE06 single point with band energies, 3 runs (18 atoms, 36 k-points): from 44 s (bands at 14 k-points) to 74 s (bands at 15 k-points) on 32 vCPUs, summing to 3.1 min.", "r²SCAN+rVV10 single point with independent-particle optics, 2 runs (18 atoms, 72 k-points): 2.2 min (1 k-point for the optics, 29 empty bands) and 23 min (92 empty bands) on 4 vCPUs.", "Together these used 3.3 vCPU-hours."]}}